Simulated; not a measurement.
{"series": "Core levels of the products of the adsorption of Ta(NMe2)5 on the close-packed faces of bare metals", "what_changes": "the metal", "about": "These values are gathered from the members' own records, and the series may have further members that aren't given here. A pair of members is compared in the methods that have both. The methods disagree on it if two put it in opposite orders, each by more than any stated margin, and it's otherwise too close to tell if one is within that margin. Signs are counted likewise. A percentage is null where the mean size is within the margin. Agreement between methods doesn't show that they're right.", "quantities": [{"quantity": "Ta 4f7/2 binding energy from the Fermi level, in eV", "methods_and_checks": ["Plane-wave PAW DFT in VASP 6.6.1, as the difference of total energies with and without a core hole, corrected on a surface for the hole's periodic images. Each functional takes the same structure, which r²SCAN+rVV10 in our DFT code relaxed, mostly from a learned potential's proposal. Each element's binding energies are tied to one measured line, so the functionals' agreement on their size shows little, and it's their changes between members that test them. The runs have a frozen core, and on our test molecules r²SCAN's 2p shifts of Al, Si, P and S were on average 6 to 7% larger than all-electron PySCF's, by up to 0.6 eV, and some metals' were off by as large a share or more. A small shift whose initial- and final-state parts nearly cancel can be off by a larger one. A member with unlike atoms of an element gives the sort that its note names. Unless the quantity names an element, that atom can be of another element from one member to the next, as the one that binds comes first. Outside metals each face has its own zero, its vacuum level, so a change of binding energy between faces includes that of their potentials, and spectra wouldn't show it as it stands. Members can differ in their site and coverage, and their own records have the known errors."], "members": [{"member": "bare Mo(110)", "note": "4f7/2 of Ta in C8H24N4Ta, bonded to 4 N, and to 2 Mo of the surface; its sort is unchecked against measurements", "r²SCAN": 23.65, "RPBE": 23.49, "PBEsol": 23.43}, {"member": "bare Ru(0001)", "note": "4f7/2 of Ta in C8H24N4Ta, bonded to 4 N, and to Ru of the surface; its sort is unchecked against measurements", "r²SCAN": 23.98, "RPBE": 23.75, "PBEsol": 23.67}, {"member": "bare Rh(111)", "note": "4f7/2 of Ta in C8H24N4Ta, bonded to 4 N, and to Rh of the surface; its sort is unchecked against measurements", "r²SCAN": 24.09, "RPBE": 23.85, "PBEsol": 23.75}, {"member": "bare W(110)", "note": "4f7/2 of Ta in C8H24N4Ta, bonded to 4 N, and to 2 W of the surface; its sort is unchecked against measurements", "r²SCAN": 23.46, "RPBE": 23.28, "PBEsol": 23.22}], "agreement": {"margin": 0.1, "all methods": {"on_each_member's_sign": {"agree": 4, "disagree": 0}, "on_each_pair's_order": {"agree": 5, "disagree": 0, "too_close_to_tell": 1}}, "RPBE against r²SCAN": {"on_each_member's_sign": {"agree": 4, "disagree": 0}, "on_each_pair's_order": {"agree": 5, "disagree": 0, "too_close_to_tell": 1}, "mean_difference": -0.202, "mean_absolute_difference_as_percent_of_the_mean_size": 0.9, "mean_absolute_difference_in_changes_between_members_as_percent_of_their_mean_size": 13.1}, "PBEsol against r²SCAN": {"on_each_member's_sign": {"agree": 4, "disagree": 0}, "on_each_pair's_order": {"agree": 5, "disagree": 0, "too_close_to_tell": 1}, "mean_difference": -0.277, "mean_absolute_difference_as_percent_of_the_mean_size": 1.2, "mean_absolute_difference_in_changes_between_members_as_percent_of_their_mean_size": 19.4}}}, {"quantity": "shift from free Ta(NMe2)5's Ta bonded to 5 N, in eV", "methods_and_checks": ["Plane-wave PAW DFT in VASP 6.6.1, as the difference of total energies with and without a core hole, corrected on a surface for the hole's periodic images. Each functional takes the same structure, which r²SCAN+rVV10 in our DFT code relaxed, mostly from a learned potential's proposal. Each element's binding energies are tied to one measured line, so the functionals' agreement on their size shows little, and it's their changes between members that test them. The runs have a frozen core, and on our test molecules r²SCAN's 2p shifts of Al, Si, P and S were on average 6 to 7% larger than all-electron PySCF's, by up to 0.6 eV, and some metals' were off by as large a share or more. A small shift whose initial- and final-state parts nearly cancel can be off by a larger one. A member with unlike atoms of an element gives the sort that its note names. Unless the quantity names an element, that atom can be of another element from one member to the next, as the one that binds comes first. Outside metals each face has its own zero, its vacuum level, so a change of binding energy between faces includes that of their potentials, and spectra wouldn't show it as it stands. Members can differ in their site and coverage, and their own records have the known errors."], "members": [{"member": "bare Mo(110)", "note": "4f7/2 of Ta in C8H24N4Ta, bonded to 4 N, and to 2 Mo of the surface; counted from free Ta(NMe2)5's Ta bonded to 5 N; its sort is unchecked against measurements", "r²SCAN": -1.09, "RPBE": -1.07, "PBEsol": -0.73}, {"member": "bare Ru(0001)", "note": "4f7/2 of Ta in C8H24N4Ta, bonded to 4 N, and to Ru of the surface; counted from free Ta(NMe2)5's Ta bonded to 5 N; its sort is unchecked against measurements", "r²SCAN": -0.35, "RPBE": -0.39, "PBEsol": -0.05}, {"member": "bare Rh(111)", "note": "4f7/2 of Ta in C8H24N4Ta, bonded to 4 N, and to Rh of the surface; counted from free Ta(NMe2)5's Ta bonded to 5 N; its sort is unchecked against measurements", "r²SCAN": -0.15, "RPBE": -0.19, "PBEsol": 0.14}, {"member": "bare W(110)", "note": "4f7/2 of Ta in C8H24N4Ta, bonded to 4 N, and to 2 W of the surface; counted from free Ta(NMe2)5's Ta bonded to 5 N; its sort is unchecked against measurements", "r²SCAN": -1.0, "RPBE": -1.05, "PBEsol": -0.77}], "agreement": {"margin": 0.1, "all methods": {"on_each_member's_sign": {"agree": 2, "disagree": 1, "too_close_to_tell": 1}, "on_each_pair's_order": {"agree": 5, "disagree": 0, "too_close_to_tell": 1}}, "RPBE against r²SCAN": {"on_each_member's_sign": {"agree": 4, "disagree": 0}, "on_each_pair's_order": {"agree": 5, "disagree": 0, "too_close_to_tell": 1}, "mean_difference": -0.0275, "mean_absolute_difference_as_percent_of_the_mean_size": 5.8, "mean_absolute_difference_in_changes_between_members_as_percent_of_their_mean_size": 6.1}, "PBEsol against r²SCAN": {"on_each_member's_sign": {"agree": 2, "disagree": 1, "too_close_to_tell": 1}, "on_each_pair's_order": {"agree": 5, "disagree": 0, "too_close_to_tell": 1}, "mean_difference": 0.295, "mean_absolute_difference_as_percent_of_the_mean_size": 45.6, "mean_absolute_difference_in_changes_between_members_as_percent_of_their_mean_size": 11.5}}}, {"quantity": "N 1s binding energy from the Fermi level, in eV", "methods_and_checks": ["Plane-wave PAW DFT in VASP 6.6.1, as the difference of total energies with and without a core hole, corrected on a surface for the hole's periodic images. Each functional takes the same structure, which r²SCAN+rVV10 in our DFT code relaxed, mostly from a learned potential's proposal. Each element's binding energies are tied to one measured line, so the functionals' agreement on their size shows little, and it's their changes between members that test them. The runs have a frozen core, and on our test molecules r²SCAN's 2p shifts of Al, Si, P and S were on average 6 to 7% larger than all-electron PySCF's, by up to 0.6 eV, and some metals' were off by as large a share or more. A small shift whose initial- and final-state parts nearly cancel can be off by a larger one. A member with unlike atoms of an element gives the sort that its note names. Unless the quantity names an element, that atom can be of another element from one member to the next, as the one that binds comes first. Outside metals each face has its own zero, its vacuum level, so a change of binding energy between faces includes that of their potentials, and spectra wouldn't show it as it stands. Members can differ in their site and coverage, and their own records have the known errors."], "members": [{"member": "bare Mo(110)", "note": "1s of N in C2H6N, bonded to 2 C, and to 2 Mo of the surface; its sort is unchecked against measurements", "r²SCAN": 398.48, "RPBE": 398.53, "PBEsol": 398.68}, {"member": "bare Ru(0001)", "note": "1s of N in C2H6N, bonded to 2 C, and to 2 Ru of the surface; its sort is unchecked against measurements", "r²SCAN": 398.52, "RPBE": 398.57, "PBEsol": 398.76}, {"member": "bare Rh(111)", "note": "1s of N in C2H6N, bonded to 2 C, and to 2 Rh of the surface; its sort is unchecked against measurements", "r²SCAN": 398.44, "RPBE": 398.5, "PBEsol": 398.69}, {"member": "bare W(110)", "note": "1s of N in C2H6N, bonded to 2 C, and to 2 W of the surface; its sort is unchecked against measurements", "r²SCAN": 398.94, "RPBE": 398.97, "PBEsol": 399.12}], "agreement": {"margin": 0.1, "all methods": {"on_each_member's_sign": {"agree": 4, "disagree": 0}, "on_each_pair's_order": {"agree": 3, "disagree": 0, "too_close_to_tell": 3}}, "RPBE against r²SCAN": {"on_each_member's_sign": {"agree": 4, "disagree": 0}, "on_each_pair's_order": {"agree": 3, "disagree": 0, "too_close_to_tell": 3}, "mean_difference": 0.0475, "mean_absolute_difference_as_percent_of_the_mean_size": 0.0, "mean_absolute_difference_in_changes_between_members_as_percent_of_their_mean_size": 5.8}, "PBEsol against r²SCAN": {"on_each_member's_sign": {"agree": 4, "disagree": 0}, "on_each_pair's_order": {"agree": 3, "disagree": 0, "too_close_to_tell": 3}, "mean_difference": 0.218, "mean_absolute_difference_as_percent_of_the_mean_size": 0.1, "mean_absolute_difference_in_changes_between_members_as_percent_of_their_mean_size": 16.2}}}, {"quantity": "shift from free Ta(NMe2)5's N bonded to 2 C and Ta, in eV", "methods_and_checks": ["Plane-wave PAW DFT in VASP 6.6.1, as the difference of total energies with and without a core hole, corrected on a surface for the hole's periodic images. Each functional takes the same structure, which r²SCAN+rVV10 in our DFT code relaxed, mostly from a learned potential's proposal. Each element's binding energies are tied to one measured line, so the functionals' agreement on their size shows little, and it's their changes between members that test them. The runs have a frozen core, and on our test molecules r²SCAN's 2p shifts of Al, Si, P and S were on average 6 to 7% larger than all-electron PySCF's, by up to 0.6 eV, and some metals' were off by as large a share or more. A small shift whose initial- and final-state parts nearly cancel can be off by a larger one. A member with unlike atoms of an element gives the sort that its note names. Unless the quantity names an element, that atom can be of another element from one member to the next, as the one that binds comes first. Outside metals each face has its own zero, its vacuum level, so a change of binding energy between faces includes that of their potentials, and spectra wouldn't show it as it stands. Members can differ in their site and coverage, and their own records have the known errors."], "members": [{"member": "bare Mo(110)", "note": "1s of N in C2H6N, bonded to 2 C, and to 2 Mo of the surface; counted from free Ta(NMe2)5's N bonded to 2 C and Ta (the mean of 5 such atoms, at 402.88 eV in r²SCAN, which lie from 402.74 to 403.32); its sort is unchecked against measurements", "r²SCAN": 0.22, "RPBE": 0.14, "PBEsol": 0.37}, {"member": "bare Ru(0001)", "note": "1s of N in C2H6N, bonded to 2 C, and to 2 Ru of the surface; counted from free Ta(NMe2)5's N bonded to 2 C and Ta (the mean of 5 such atoms, at 402.88 eV in r²SCAN, which lie from 402.74 to 403.32); its sort is unchecked against measurements", "r²SCAN": 0.68, "RPBE": 0.61, "PBEsol": 0.88}, {"member": "bare Rh(111)", "note": "1s of N in C2H6N, bonded to 2 C, and to 2 Rh of the surface; counted from free Ta(NMe2)5's N bonded to 2 C and Ta (the mean of 5 such atoms, at 402.88 eV in r²SCAN, which lie from 402.74 to 403.32); its sort is unchecked against measurements", "r²SCAN": 0.69, "RPBE": 0.64, "PBEsol": 0.92}, {"member": "bare W(110)", "note": "1s of N in C2H6N, bonded to 2 C, and to 2 W of the surface; counted from free Ta(NMe2)5's N bonded to 2 C and Ta (the mean of 5 such atoms, at 402.88 eV in r²SCAN, which lie from 402.74 to 403.32); its sort is unchecked against measurements", "r²SCAN": 0.98, "RPBE": 0.82, "PBEsol": 0.99}], "agreement": {"margin": 0.1, "all methods": {"on_each_member's_sign": {"agree": 4, "disagree": 0}, "on_each_pair's_order": {"agree": 4, "disagree": 0, "too_close_to_tell": 2}}, "RPBE against r²SCAN": {"on_each_member's_sign": {"agree": 4, "disagree": 0}, "on_each_pair's_order": {"agree": 5, "disagree": 0, "too_close_to_tell": 1}, "mean_difference": -0.09, "mean_absolute_difference_as_percent_of_the_mean_size": 14.0, "mean_absolute_difference_in_changes_between_members_as_percent_of_their_mean_size": 14.8}, "PBEsol against r²SCAN": {"on_each_member's_sign": {"agree": 4, "disagree": 0}, "on_each_pair's_order": {"agree": 4, "disagree": 0, "too_close_to_tell": 2}, "mean_difference": 0.148, "mean_absolute_difference_as_percent_of_the_mean_size": 23.0, "mean_absolute_difference_in_changes_between_members_as_percent_of_their_mean_size": 31.0}}}, {"quantity": "C 1s binding energy from the Fermi level, in eV", "methods_and_checks": ["Plane-wave PAW DFT in VASP 6.6.1, as the difference of total energies with and without a core hole, corrected on a surface for the hole's periodic images. Each functional takes the same structure, which r²SCAN+rVV10 in our DFT code relaxed, mostly from a learned potential's proposal. Each element's binding energies are tied to one measured line, so the functionals' agreement on their size shows little, and it's their changes between members that test them. The runs have a frozen core, and on our test molecules r²SCAN's 2p shifts of Al, Si, P and S were on average 6 to 7% larger than all-electron PySCF's, by up to 0.6 eV, and some metals' were off by as large a share or more. A small shift whose initial- and final-state parts nearly cancel can be off by a larger one. A member with unlike atoms of an element gives the sort that its note names. Unless the quantity names an element, that atom can be of another element from one member to the next, as the one that binds comes first. Outside metals each face has its own zero, its vacuum level, so a change of binding energy between faces includes that of their potentials, and spectra wouldn't show it as it stands. Members can differ in their site and coverage, and their own records have the known errors."], "members": [{"member": "bare Mo(110)", "note": "1s of C in C8H24N4Ta, bonded to 3 H and N; its own record has a doubt; its sort is unchecked against measurements. With a hole in every cell the work function is under 2 eV, so the species probably draws too many electrons.", "r²SCAN": 286.09, "RPBE": 286.03, "PBEsol": 286.03}, {"member": "bare Ru(0001)", "note": "1s of C in C2H6N, bonded to 3 H and N; its sort is unchecked against measurements", "r²SCAN": 285.36, "RPBE": 285.31, "PBEsol": 285.29}, {"member": "bare Rh(111)", "note": "1s of C in C2H6N, bonded to 3 H and N; its sort is unchecked against measurements", "r²SCAN": 285.23, "RPBE": 285.19, "PBEsol": 285.16}, {"member": "bare W(110)", "note": "1s of C in C8H24N4Ta, bonded to 3 H and N, and to W of the surface; its sort is unchecked against measurements", "r²SCAN": 285.4, "RPBE": 285.38, "PBEsol": 285.38}], "agreement": {"margin": 0.1, "all methods": {"on_each_member's_sign": {"agree": 4, "disagree": 0}, "on_each_pair's_order": {"agree": 5, "disagree": 0, "too_close_to_tell": 1}}, "RPBE against r²SCAN": {"on_each_member's_sign": {"agree": 4, "disagree": 0}, "on_each_pair's_order": {"agree": 5, "disagree": 0, "too_close_to_tell": 1}, "mean_difference": -0.0425, "mean_absolute_difference_as_percent_of_the_mean_size": 0.0, "mean_absolute_difference_in_changes_between_members_as_percent_of_their_mean_size": 5.0}, "PBEsol against r²SCAN": {"on_each_member's_sign": {"agree": 4, "disagree": 0}, "on_each_pair's_order": {"agree": 5, "disagree": 0, "too_close_to_tell": 1}, "mean_difference": -0.055, "mean_absolute_difference_as_percent_of_the_mean_size": 0.0, "mean_absolute_difference_in_changes_between_members_as_percent_of_their_mean_size": 6.1}}}, {"quantity": "shift from free Ta(NMe2)5's C bonded to 3 H and N, in eV", "methods_and_checks": ["Plane-wave PAW DFT in VASP 6.6.1, as the difference of total energies with and without a core hole, corrected on a surface for the hole's periodic images. Each functional takes the same structure, which r²SCAN+rVV10 in our DFT code relaxed, mostly from a learned potential's proposal. Each element's binding energies are tied to one measured line, so the functionals' agreement on their size shows little, and it's their changes between members that test them. The runs have a frozen core, and on our test molecules r²SCAN's 2p shifts of Al, Si, P and S were on average 6 to 7% larger than all-electron PySCF's, by up to 0.6 eV, and some metals' were off by as large a share or more. A small shift whose initial- and final-state parts nearly cancel can be off by a larger one. A member with unlike atoms of an element gives the sort that its note names. Unless the quantity names an element, that atom can be of another element from one member to the next, as the one that binds comes first. Outside metals each face has its own zero, its vacuum level, so a change of binding energy between faces includes that of their potentials, and spectra wouldn't show it as it stands. Members can differ in their site and coverage, and their own records have the known errors."], "members": [{"member": "bare Mo(110)", "note": "1s of C in C8H24N4Ta, bonded to 3 H and N; counted from free Ta(NMe2)5's C bonded to 3 H and N; its own record has a doubt; its sort is unchecked against measurements. With a hole in every cell the work function is under 2 eV, so the species probably draws too many electrons.", "r²SCAN": 0.05, "RPBE": -0.11, "PBEsol": 0.13}, {"member": "bare Ru(0001)", "note": "1s of C in C2H6N, bonded to 3 H and N; counted from free Ta(NMe2)5's C bonded to 3 H and N; its sort is unchecked against measurements", "r²SCAN": -0.27, "RPBE": -0.41, "PBEsol": -0.19}, {"member": "bare Rh(111)", "note": "1s of C in C2H6N, bonded to 3 H and N; counted from free Ta(NMe2)5's C bonded to 3 H and N; its sort is unchecked against measurements", "r²SCAN": -0.31, "RPBE": -0.42, "PBEsol": -0.19}, {"member": "bare W(110)", "note": "1s of C in C8H24N4Ta, bonded to 3 H and N, and to W of the surface; counted from free Ta(NMe2)5's C bonded to 3 H and N; its sort is unchecked against measurements", "r²SCAN": -0.35, "RPBE": -0.52, "PBEsol": -0.35}], "agreement": {"margin": 0.1, "all methods": {"on_each_member's_sign": {"agree": 3, "disagree": 1}, "on_each_pair's_order": {"agree": 3, "disagree": 0, "too_close_to_tell": 3}}, "RPBE against r²SCAN": {"on_each_member's_sign": {"agree": 3, "disagree": 0, "too_close_to_tell": 1}, "on_each_pair's_order": {"agree": 3, "disagree": 0, "too_close_to_tell": 3}, "mean_difference": -0.145, "mean_absolute_difference_as_percent_of_the_mean_size": 59.2, "mean_absolute_difference_in_changes_between_members_as_percent_of_their_mean_size": 16.1}, "PBEsol against r²SCAN": {"on_each_member's_sign": {"agree": 3, "disagree": 0, "too_close_to_tell": 1}, "on_each_pair's_order": {"agree": 3, "disagree": 0, "too_close_to_tell": 3}, "mean_difference": 0.07, "mean_absolute_difference_as_percent_of_the_mean_size": 28.6, "mean_absolute_difference_in_changes_between_members_as_percent_of_their_mean_size": 29.0}}}, {"quantity": "shift from the substrate's own line, of a surface atom that the species has changed, in eV", "methods_and_checks": ["Plane-wave PAW DFT in VASP 6.6.1, as the difference of total energies with and without a core hole, corrected on a surface for the hole's periodic images. Each functional takes the same structure, which r²SCAN+rVV10 in our DFT code relaxed, mostly from a learned potential's proposal. Each element's binding energies are tied to one measured line, so the functionals' agreement on their size shows little, and it's their changes between members that test them. The runs have a frozen core, and on our test molecules r²SCAN's 2p shifts of Al, Si, P and S were on average 6 to 7% larger than all-electron PySCF's, by up to 0.6 eV, and some metals' were off by as large a share or more. A small shift whose initial- and final-state parts nearly cancel can be off by a larger one. A member with unlike atoms of an element gives the sort that its note names. Unless the quantity names an element, that atom can be of another element from one member to the next, as the one that binds comes first. Outside metals each face has its own zero, its vacuum level, so a change of binding energy between faces includes that of their potentials, and spectra wouldn't show it as it stands. Members can differ in their site and coverage, and their own records have the known errors."], "members": [{"member": "bare Mo(110)", "note": "3d5/2 of surface Mo bonded to 10 Mo, and to N of the species; its sort is unchecked against measurements", "r²SCAN": -0.17, "RPBE": -0.18, "PBEsol": -0.18}, {"member": "bare Ru(0001)", "note": "3d5/2 of surface Ru bonded to 9 Ru, and to N of the species; its sort is unchecked against measurements", "r²SCAN": -0.18, "RPBE": -0.18, "PBEsol": -0.15}, {"member": "bare Rh(111)", "note": "3d5/2 of surface Rh bonded to 9 Rh, and to N of the species; its sort is unchecked against measurements", "r²SCAN": -0.11, "RPBE": -0.15, "PBEsol": -0.15}, {"member": "bare W(110)", "note": "4f7/2 of surface W bonded to 10 W, and to N of the species; its sort is unchecked against measurements", "r²SCAN": -0.15, "RPBE": -0.16, "PBEsol": -0.16}], "agreement": {"margin": 0.1, "all methods": {"on_each_member's_sign": {"agree": 4, "disagree": 0}, "on_each_pair's_order": {"agree": 0, "disagree": 0, "too_close_to_tell": 6}}, "RPBE against r²SCAN": {"on_each_member's_sign": {"agree": 4, "disagree": 0}, "on_each_pair's_order": {"agree": 0, "disagree": 0, "too_close_to_tell": 6}, "mean_difference": -0.015, "mean_absolute_difference_as_percent_of_the_mean_size": 9.8, "mean_absolute_difference_in_changes_between_members_as_percent_of_their_mean_size": null}, "PBEsol against r²SCAN": {"on_each_member's_sign": {"agree": 4, "disagree": 0}, "on_each_pair's_order": {"agree": 0, "disagree": 0, "too_close_to_tell": 6}, "mean_difference": -0.0075, "mean_absolute_difference_as_percent_of_the_mean_size": 14.8, "mean_absolute_difference_in_changes_between_members_as_percent_of_their_mean_size": null}}}]}